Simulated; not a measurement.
{"formula": "Au4ZnIn2Sn3", "space_group": "P3m1", "property": "Mössbauer parameters", "of": {"nucleus": "119Sn"}, "method": {"name": "r²SCAN", "program": "dft", "known_error": "In our tests its isomer shifts missed 27 measured ones by 0.12 mm/s on average, and its splittings were typically a quarter off, and too large for tin(II)."}, "notes": ["The parameters are for atoms at rest. Velocities are for the γ ray of 23.87 keV. The splitting has the sign of eQVzz, for the excited level's tabulated quadrupole moment Q of −132 mb (Stone, IAEA, INDC(NDS)-0833, 2021). A site's number counts its element's sites in the structure's order.", "The isomer shift is against CaSnO₃ or SnO₂, from the density at the nucleus by a straight line that is fitted to the measured shifts of 27 sites. How well it ranks similar crystals hasn't been tested.", "Spin–orbit coupling is left out, which can move the gradients at and beside Au, In and Sn. In our tests it moved some heavy elements' by next to nothing, and Bi's in Bi₂Se₃ by over half."], "values": {"sites": {"Sn1": {"isomer_shift_mm_per_s": 2.3, "quadrupole_splitting_mm_per_s": -0.37, "Vzz_1e21_V_per_m2": 4.42, "asymmetry": 0, "Vzz_axis": "along c (towards a neighbouring Au)"}, "Sn2": {"isomer_shift_mm_per_s": 2.35, "quadrupole_splitting_mm_per_s": -0.63, "Vzz_1e21_V_per_m2": 7.59, "asymmetry": 0, "Vzz_axis": "along c"}, "Sn3": {"isomer_shift_mm_per_s": 2.36, "quadrupole_splitting_mm_per_s": -0.82, "Vzz_1e21_V_per_m2": 9.89, "asymmetry": 0, "Vzz_axis": "along c"}}, "mean_isomer_shift_mm_per_s": 2.34}, "structure": {"cell": {"a": 4.44, "c": 13.272}, "sites": [["Au", "1a", 0, 0, 0], ["Au", "1a", 0, 0, 0.2142], ["Au", "1b", "1/3", "2/3", 0.494], ["Au", "1b", "1/3", "2/3", 0.7062], ["Zn", "1a", 0, 0, 0.4189], ["In", "1b", "1/3", "2/3", 0.2919], ["In", "1b", "1/3", "2/3", 0.9235], ["Sn", "1a", 0, 0, 0.7829], ["Sn", "1c", "2/3", "1/3", 0.11], ["Sn", "1c", "2/3", "1/3", 0.5831]], "relaxed_in": "r²SCAN", "starting_structure": "a calculated one, made by putting other elements into a structure from the Materials Project or the Crystallography Open Database and relaxing it with the learned potential PET-OMat"}, "ground_state": {"method": "r²SCAN", "program": "dft", "energy_above_hull_meV_per_atom": 23, "magnetic_order": "none"}, "notes_on_the_results": {"notes": ["By Löwdin's projections, Sn1's valence shell holds 1.56 s and 2.60 p electrons, of which the p orbital along the axis of Vzz holds 0.84 electrons, and the two across it 0.88 each on average; Sn2's valence shell holds 1.62 s and 2.65 p electrons, of which the p orbital along the axis of Vzz holds 0.79 electrons, and the two across it 0.93 each on average; Sn3's valence shell holds 1.74 s and 2.84 p electrons, of which the p orbital along the axis of Vzz holds 0.85 electrons, and the two across it 0.99 each on average. These counts move charge from anions to cations, so they compare only between sites with like neighbours, and to about 0.03 electron. In our tests an imbalance of under 0.2 electron followed the gradient poorly. In a few test crystals an s electron was worth about +3.6 mm/s of shift, and a p electron −0.4."]}, "run_times": {"this_property": ["r²SCAN single point with electric field gradients, 2 runs (10 atoms): 20 s (980 k-points) and 37 s (2,304 k-points) on 16 vCPUs (AMD EPYC).", "r²SCAN single point (10 atoms, 484 k-points): 51 s on 4 vCPUs (AMD EPYC).", "Together these used 19 vCPU-minutes."]}}